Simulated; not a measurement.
{"formula": "AgCuS", "space_group": "Pnma", "property": "point defect", "of": {"defect": "Cu vacancy"}, "method": {"name": "r²SCAN supercell at one k-point, searched from several starting structures in PBEsol, corrected for its size, and set against HSE06's band edges", "program": "VASP 6.6.1, with our DFT code for the band edges and the permittivity, and pydefect 0.10.1 for the correction"}, "notes": ["Charges from +1 to −1 were calculated, in a supercell of 48 atoms whose images lie 10.3 Å apart. There, at one mean-value k-point, away from Γ, VASP relaxed six defect structures with PBEsol, and then, with r²SCAN, the best at each charge that the defect held. A relaxation stops, often at its first step in the second functional, once it is predicted to gain under 4 meV more in the first or 8 meV in the second, and that gain is counted. One that runs out of steps may have up to 50 meV left. The size correction (after Kumagai and Oba) uses a static permittivity of 12 to 22 by axis.", "Aligned by the mean electrostatic potential, HSE06's valence-band top lies 0.68 eV below r²SCAN's, and its conduction-band bottom 0.12 eV below r²SCAN's, whose gap is 0.66 eV with the supercell's settings. Unless it is said below, a deep level stays put while those edges move, so its depth changes by that edge's shift.", "The remaining notes are on the crystal's structure and ground state.", "A measured crystal that otherwise matches it is reported with a distortion to a lower symmetry, which the calculated one lacks.", "r²SCAN puts Cu's and Ag's filled d levels too high, so such a compound's gap is typically 0.6 to 1.1 eV too narrow, and can close."], "structure": {"cell": {"a": 8.156, "b": 3.98, "c": 6.577}, "sites": [["Ag", "4c", 0.0127, 0.25, 0.1787], ["Cu", "4c", 0.24, 0.25, 0.8015], ["S", "4c", 0.2268, 0.25, 0.4519]], "relaxed_in": "r²SCAN", "starting_structure": "a measured one from the Crystallography Open Database"}, "values": {"host_band_gap_eV": 1.22, "stable_charges": [0, -1], "transition_levels": [{"charges": "0/-1", "above_valence_band_eV": 0.03, "below_conduction_band_eV": 1.19, "kind": "shallow acceptor"}], "formation_energy_with_fermi_level_at_valence_band_top_eV": {"0": 0.62, "-1": 0.65}, "formation_energy_with_fermi_level_in_mid_gap_eV": 0.04, "growth_for_these_energies": {"favours_the_defect": "most", "chemical_potentials_from_elements_at_0_K_eV": {"Cu": -0.21}, "in_equilibrium_with": ["the phases into which the crystal would decompose, in its place", "elemental Ag", "solid Ag₂S from the Materials Project", "solid CuS from our own calculations"]}, "opposite_growth": {"chemical_potentials_from_elements_at_0_K_eV": {"Cu": -0.17}, "in_equilibrium_with": ["the phases into which the crystal would decompose, in its place", "solid Cu₃S₂ (structure by analogy)", "solid CuS from our own calculations"], "adds_to_formation_energy_eV": 0.05}}, "ground_state": {"method": "r²SCAN", "program": "our DFT code", "energy_above_hull_meV_per_atom": 17, "magnetic_order": "none"}, "notes_on_the_results": {"notes": ["The level (0/−1) is shallow: no deeper state of its hole was found by a search that began in PBEsol, and a hydrogen-like model with a calculated band mass of 0.58 free-electron masses binds it by roughly 0.033 eV.", "At a charge of −1, its 3 nearest S (at first 2.24 to 2.30 Å away) move about 0.05 Å inwards.", "These energies put the crystal 17 meV per atom above its competing phases of other formulas, which is within the functional's error, so it is taken as level with them, which narrows the chemical potentials' range or fixes them.", "With the Fermi level less than 0.57 eV below the conduction-band bottom its energy is below zero, so it would form until it had pushed the Fermi level back.", "The remaining notes are on the crystal's structure and ground state.", "The crystal's relaxation began in space group Pmc2_1 with 12 atoms in the primitive cell, and ended within 0.03 Å of the higher symmetry of space group Pnma."], "on_the_method": {"known_error": "This sort of defect wasn't checked systematically, but donors' levels deeper than 0.1 eV were 0.4 eV from measured ones on average, and anion vacancies' 0.6 eV; formation energies were 0.5 eV off for Schottky and Frenkel pairs, nearly all in halides, and a like calculation of neutral oxygen vacancies was 0.8 eV off."}}, "run_times": {"this_property": ["Our DFT code, r²SCAN single point (12 atoms, 54 k-points): 10 s on 4 vCPUs (AMD EPYC).", "Our DFT code, HSE06 single point with band energies (12 atoms, 72 k-points, bands at 2 k-points): 2.3 min on 16 vCPUs (AMD EPYC).", "Our DFT code, r²SCAN single point with band energies (12 atoms, 108 k-points, bands at 4 k-points): 13 s on 4 vCPUs (AMD EPYC).", "Our DFT code, r²SCAN DFPT Γ-point phonons, permittivity and Born charges with their ground state (12 atoms, 200 k-points, further k-points of its own for the field's response): 2.1 min on 16 vCPUs (AMD EPYC).", "pydefect, finite-size charge corrections, 5 runs: 3 to 4 s each on 4 vCPUs (AMD EPYC), summing to 18 s.", "Its runs, timed or not, include those on the perfect crystal, and any on an element, but not those behind its hull of competing phases."]}}